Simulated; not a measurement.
{"title": "Si₃H₈(g) + H* → SiH₃* + Si₂H₆(g), at a surface Si atom on H-covered Si(001)-2×1, with one C atom just under the site", "sort": "exchange with a surface group", "process": "epitaxy on Si from the vapour, or its doping, pretreatment or contamination", "equation": "Si₃H₈(g) + H* → SiH₃* + Si₂H₆(g)", "surface": "H-covered Si(001)-2×1, with one C atom just under the site: rows of dimers, eight to a cell. Each dangling bond bears H. The site is a surface Si atom. In the equation, * marks a group on the surface.", "molecules": ["trisilane"], "series": [{"series": "exchange with a surface group, as a guest atom changes (reaction: Si₃H₈(g) + H* → SiH₃* + Si₂H₆(g); crystal: Si; face: (001)-2×1; cover of the other sites: H; at a surface Si atom)", "what_changes": "a guest atom", "here": "with one C atom just under the site"}, {"series": "exchange with a surface group, as the reaction changes (crystal: Si; face: (001)-2×1; cover of the other sites: H; a guest atom: with one C atom just under the site; at a surface Si atom)", "what_changes": "the reaction", "here": "Si₃H₈(g) + H* → SiH₃* + Si₂H₆(g)"}], "method": {"slab": "The slab has 7 atomic layers, and was built at the bulk's r²SCAN+rVV10 lattice constants. Its lowest two layers are held, as is the underside's ending of H. The top's reconstruction and cover were chosen, and weren't tested against others. For this record DFT relaxed all but the 64 held atoms of the slab's 160 (Si₁₁₁CH₄₈), in a periodic cell of 15.37 by 15.37 Å at 90° (2.36 nm²) that is 27.5 Å high.", "dft": "Plane-wave PAW DFT in our DFT code, with a cutoff of 510 eV (around which the plane waves fade out), the single k-point (0.25, 0.25), Gaussian smearing of 0.02 eV and a dipole correction. Each gas is one molecule in a box, at the same cutoff. Structures were converged on r²SCAN+rVV10's own forces, to 0.03 eV/Å unless a doubt says otherwise, by our optimiser, in which a learned potential only chooses the next point. Each energy is then a single point with a search for lower electronic states, magnetic ones included. The values in HSE06-D3(BJ), rev-vdW-DF2, RPBE and ωB97M-V are such single points on r²SCAN+rVV10's structures, and not those methods' own minima or saddles. RPBE has no dispersion term, so can put a state that dispersion binds, as it does a large adsorbed molecule, far too high.", "search": "Paths were searched with the potential PET-MAD (PET-MAD-S 1.6, learned from r²SCAN without spin), with D3(BJ) added. From 2 choices of reacting atoms it relaxed 112 poses with the bonds half made, tried to climb from 16 of them to saddles, and drove the bonds from 10 other starts, and found 11 paths, repeats included. The choices were of these sorts: the two bonds swap partners; the molecule's Si atom gives one of its own H atoms to the leaving group, and takes the surface's. 3 of the lowest paths were then tried in DFT. The record gives one that runs downhill from the gas if there is one, and otherwise the lowest, preferring those without side reactions. Each saddle has a negative curvature in DFT, and was followed down on both sides. A lower path, or another reaction altogether, may exist. Any barrier between the gas and the path's start wasn't searched for in DFT.", "clusters": "A value “on a cluster” is the slab's in ωB97M-V, plus the named method's less ωB97M-V's on CH18Si6, which is cut from each structure around the reacting atoms, with H on its 8 cut bonds. A gas is its own cluster. Those runs are our DFT code's, all-electron and scalar-relativistic, with the functionals in x2c-TZVPPall with added diffuse functions, and with no counterpoise correction. CCSD(T) is on restricted Hartree–Fock orbitals, with a frozen core and frozen natural orbitals, in x2c-TZVPPall, and MP2 adds the step to x2c-QZVPPall with diffuse functions, without extrapolating. Whatever the cluster leaves out, such as most of a molecule's binding by dispersion, stays the hybrid's. As a test of the cut, the change from r²SCAN+rVV10 to ωB97M-V in the reaction energy differs by 0.05 eV between cluster and slab, or 30% of that value.", "zero_point_terms": "They are harmonic, from the vibrations of 17 atoms at and around the reacting bonds, with all the others held. Each is for r²SCAN+rVV10's own states, and needn't suit a method whose value is between others.", "warnings": "The optimiser's points go through the program's interface for dynamics, which can warn of a trajectory's energy whenever the search jumps to an unrelated structure. A real change of electronic state at a given structure shows against its single point, and is then listed as a doubt."}, "known_errors": ["This sort of step hasn't been checked against measurements. Where 17 of our saddles' energies from the gas were set against experiments, mostly for small molecules on silicon and metals, r²SCAN+rVV10 was off by 0.38 eV on average (70% of their mean size), and too low in 16. On the same structures the error was 0.30 eV (55%) in rev-vdW-DF2, 0.28 eV (51%) in RPBE.", "In 94 random steps of this kind, a second search with two to four times the tries found a path more than 0.1 eV lower, or one with no barrier, in 6, where barriers averaged 1.0 eV. Six slower ones hadn't ended, and neither search can find a mechanism that wasn't among its routes.", "On our structures, mostly of non-metals, VASP's single points repeated 133 of r²SCAN+rVV10's barriers to 0.008 eV on average (1% of their mean size), and 159 reaction energies to 0.012 eV (1%). A finer k-mesh moved such values by under 0.01 eV on average (under 1%), and by 0.17 eV at most.", "Energies are electronic ones, extrapolated to no smearing, with no zero-point, thermal or entropy terms and no spin–orbit coupling. They hold for this slab and coverage, and the slab's size wasn't varied for this case."], "doubts": ["Some of these results are doubtful; see the notes after them."], "reacting_bonds": {"site_and_mechanism": "the molecule's Si atom gives one of its own H atoms to the leaving group, and takes the surface's", "bonds_to_form": ["Si162–Si11", "Si162–H159", "H163–Si161"], "bonds_to_break": ["Si162–Si161", "Si162–H163", "Si11–H159"]}, "outcome": "One saddle was found on the path.", "values": [{"quantity": "barrier, for a part of the step", "definition": "The energy of the saddle less that of the path's start.", "eV": {"r²SCAN+rVV10": 1.82, "CCSD(T) on a cluster": 2.06, "HSE06-D3(BJ)": 1.92, "rev-vdW-DF2": 1.72, "RPBE": 1.44, "ωB97M-V": 1.98}, "agreement": "The slab's 4 methods with dispersion span 0.26 eV, or 14% of r²SCAN+rVV10's value.", "zero_point_term_to_add_eV": {"r²SCAN+rVV10": -0.08}}, {"quantity": "saddle's energy from the gas, for a part of the step", "definition": "The energy of the saddle less that of the reactants apart. It's negative where the saddle lies below the gas's level.", "eV": {"r²SCAN+rVV10": 1.4, "CCSD(T) on a cluster": 1.46, "HSE06-D3(BJ)": 1.28, "rev-vdW-DF2": 1.28, "RPBE": 1.89, "ωB97M-V": 1.38}, "agreement": "The slab's 4 methods with dispersion agree on the sign, and span 0.12 eV, or 9% of r²SCAN+rVV10's value. RPBE, without dispersion, has the same sign as r²SCAN+rVV10.", "zero_point_term_to_add_eV": {"r²SCAN+rVV10": -0.05}}, {"quantity": "reverse barrier, for a part of the step", "definition": "The energy of the saddle less that of the path's end.", "eV": {"r²SCAN+rVV10": 1.78, "CCSD(T) on a cluster": 1.96, "HSE06-D3(BJ)": 1.86, "rev-vdW-DF2": 1.69, "RPBE": 1.62, "ωB97M-V": 1.89}, "agreement": "The slab's 4 methods with dispersion span 0.20 eV, or 11% of r²SCAN+rVV10's value.", "zero_point_term_to_add_eV": {"r²SCAN+rVV10": -0.08}}, {"quantity": "largest rise", "definition": "Each method's own largest rise from one state to a later one, between the reactants and the products, among the states that it calculated. In r²SCAN+rVV10 it's from the path's start to the saddle.", "eV": {"r²SCAN+rVV10": 1.82, "CCSD(T) on a cluster": 2.06, "HSE06-D3(BJ)": 1.92, "rev-vdW-DF2": 1.72, "RPBE": 1.89, "ωB97M-V": 1.98}, "agreement": "The slab's 4 methods with dispersion span 0.26 eV, or 14% of r²SCAN+rVV10's value.", "zero_point_term_to_add_eV": {"r²SCAN+rVV10": -0.08}}, {"quantity": "adsorption energy", "definition": "The energy of the path's start less that of the reactants apart. It's negative where the gas binds, before it reacts. Only places near the reacting sites were searched.", "eV": {"r²SCAN+rVV10": -0.42, "CCSD(T) on a cluster": -0.6, "HSE06-D3(BJ)": -0.65, "rev-vdW-DF2": -0.44, "RPBE": 0.45, "ωB97M-V": -0.6}, "agreement": "The slab's 4 methods with dispersion agree on the sign, and span 0.23 eV, or 55% of r²SCAN+rVV10's value. RPBE, without dispersion, has the opposite sign to r²SCAN+rVV10.", "zero_point_term_to_add_eV": {"r²SCAN+rVV10": 0.03}}, {"quantity": "reaction energy", "definition": "The energy of the products apart less that of the reactants apart. It's negative where the step releases energy. The surface after was relaxed from this path's end, and may not be in its lowest form.", "eV": {"r²SCAN+rVV10": -0.18, "CCSD(T) on a cluster": -0.24, "HSE06-D3(BJ)": -0.28, "rev-vdW-DF2": -0.21, "RPBE": 0.06, "ωB97M-V": -0.23}, "agreement": "The slab's 4 methods with dispersion agree on the sign, and span 0.10 eV, or 56% of r²SCAN+rVV10's value. RPBE, without dispersion, has the opposite sign to r²SCAN+rVV10.", "zero_point_term_to_add_eV": {"r²SCAN+rVV10": 0.0}}, {"quantity": "reaction energy before anything leaves", "definition": "The energy of the path's end less that of the reactants apart.", "eV": {"r²SCAN+rVV10": -0.38, "CCSD(T) on a cluster": -0.5, "HSE06-D3(BJ)": -0.59, "rev-vdW-DF2": -0.41, "RPBE": 0.27, "ωB97M-V": -0.51}, "agreement": "The slab's 4 methods with dispersion agree on the sign, and span 0.21 eV, or 55% of r²SCAN+rVV10's value. RPBE, without dispersion, has the opposite sign to r²SCAN+rVV10.", "zero_point_term_to_add_eV": {"r²SCAN+rVV10": 0.03}}, {"quantity": "desorption energy of what leaves", "definition": "The energy of the products apart less that of the path's end. It includes the surface's relaxation afterwards, and no barrier to it was searched for.", "eV": {"r²SCAN+rVV10": 0.2, "CCSD(T) on a cluster": 0.26, "HSE06-D3(BJ)": 0.31, "rev-vdW-DF2": 0.2, "RPBE": -0.21, "ωB97M-V": 0.28}, "agreement": "The slab's 4 methods with dispersion agree on the sign, and span 0.11 eV, or 55% of r²SCAN+rVV10's value. RPBE, without dispersion, has the opposite sign to r²SCAN+rVV10.", "zero_point_term_to_add_eV": {"r²SCAN+rVV10": -0.03}}], "notes": ["Where two minima follow each other on the path, the saddle between them wasn't located. They can differ in conformation or in bonding.", "No rate is given, since the barrier or the vibrations that were calculated don't support one."], "states": {"about": "All of these are r²SCAN+rVV10's, unless a key names another method. An atom's number is its place in the cell, and a bonded neighbour is any atom within about 1.3 times the sum of the covalent radii, which at a saddle can be a mere contact. Energies count from the surface before the step, with any arriving gas far away. An imaginary wavenumber is from DFT's curvature along a direction that the optimiser's model gave, so its size is a lower limit. Stiff vibrations are the harmonic ones above 1300 cm⁻¹, of the atoms around the reacting bonds alone. Bader's charges are left out where their basins were doubtful, and on a slab with covalent bonds between like atoms, where their signs can mislead. Löwdin's are on another scale, and are too positive by the electrons that their orbitals miss, as their mean shows. A slab's gap and edges are those of the whole thin slab at its k-points, surface states and underside included, so they aren't the material's own. Those points omit Γ, so they can overstate even the slab's gap, and serve only to compare states. Where a molecule has no bound empty level, its LUMO is a state of its box. The dipole is the whole cell's, and is positive where its positive end is on top.", "in_order": [{"state": "the surface before the step", "is": "a minimum", "lengths_Å": {"Si11–H159": 1.49}, "stiff_vibrations_per_cm": [2153, 2160], "bonded_neighbours_Å": {"Si11": "H159 1.49, C23 1.97, Si27 2.40, Si12 2.43", "H159": "Si11 1.49"}, "loewdin_charges_e": {"Si11": 0.41, "H159": -0.06, "mean of all atoms": 0.04}, "gap_eV": {"r²SCAN+rVV10": 1.84, "HSE06-D3(BJ)": 2.3}, "band_edges_from_the_vacuum_eV": {"r²SCAN+rVV10": {"highest_filled": -5.36, "lowest_empty": -3.52}, "HSE06-D3(BJ)": {"highest_filled": -5.61, "lowest_empty": -3.31}}, "dipole_e_Å": 0.21}, {"state": "the arriving gas", "is": "a molecule of Si₃H₈", "lengths_Å": {"H163–Si161": 3.19, "Si162–Si161": 2.34, "Si162–H163": 1.48}, "stiff_vibrations_per_cm": [2191, 2198, 2209, 2213, 2217, 2218, 2220, 2222], "bonded_neighbours_Å": {"Si161": "H171 1.49, H170 1.49, Si162 2.34, Si166 2.34", "Si162": "H163 1.48, H165 1.49, H164 1.49, Si161 2.34", "H163": "Si162 1.48"}, "loewdin_charges_e": {"Si161": 0.24, "Si162": 0.4, "H163": -0.06, "mean of all atoms": 0.05}, "homo_lumo_gap_eV": {"r²SCAN+rVV10": 6.35, "HSE06-D3(BJ)": 6.88}}, {"state": "the path's start", "is": "a minimum", "energy_eV": -0.42, "lengths_Å": {"Si162–Si11": 4.99, "Si162–H159": 4.12, "H163–Si161": 3.21, "Si162–Si161": 2.35, "Si162–H163": 1.49, "Si11–H159": 1.49}, "bonded_neighbours_Å": {"Si11": "H159 1.49, C23 1.97, Si27 2.40, Si12 2.43", "H159": "Si11 1.49", "Si161": "H171 1.49, H170 1.49, Si166 2.34, Si162 2.35", "Si162": "H165 1.49, H164 1.49, H163 1.49, Si161 2.35", "H163": "Si162 1.49"}, "loewdin_charges_e": {"Si11": 0.41, "H159": -0.06, "Si161": 0.22, "Si162": 0.38, "H163": -0.1, "mean of all atoms": 0.04}, "gap_eV": {"r²SCAN+rVV10": 1.83, "HSE06-D3(BJ)": 2.29}, "dipole_e_Å": 0.17}, {"state": "the saddle", "is": "a saddle", "energy_eV": 1.4, "lengths_Å": {"Si162–Si11": 3.93, "Si162–H159": 3.01, "H163–Si161": 2.01, "Si162–Si161": 2.52, "Si162–H163": 1.51, "Si11–H159": 1.49}, "angles_deg": {"Si161–Si162–Si11": 152, "H163–Si162–Si11": 126, "H159–Si11–Si162": 43, "Si161–Si162–H159": 152, "H163–Si162–H159": 146, "Si11–H159–Si162": 118, "Si162–Si161–H163": 37, "Si162–H163–Si161": 91}, "imaginary_wavenumber_per_cm": 419, "bonded_neighbours_Å": {"Si11": "H159 1.49, C23 1.96, Si27 2.41, Si12 2.43", "H159": "Si11 1.49", "Si161": "H171 1.49, H170 1.49, Si166 2.33, Si162 2.52", "Si162": "H165 1.50, H164 1.50, H163 1.51, Si161 2.52", "H163": "Si162 1.51"}, "loewdin_charges_e": {"Si11": 0.41, "H159": -0.07, "Si161": 0.43, "Si162": 0.12, "H163": -0.03, "mean of all atoms": 0.04}, "gap_eV": {"r²SCAN+rVV10": 1.83, "HSE06-D3(BJ)": 2.29}, "dipole_e_Å": 0.23}, {"state": "intermediate 1", "is": "a minimum", "energy_eV": 1.39, "lengths_Å": {"Si162–Si11": 4.17, "Si162–H159": 3.35, "H163–Si161": 1.79, "Si162–Si161": 2.56, "Si162–H163": 1.55, "Si11–H159": 1.49}}, {"state": "the path's end", "is": "a minimum", "energy_eV": -0.38, "lengths_Å": {"Si162–Si11": 2.34, "Si162–H159": 1.49, "H163–Si161": 1.48, "Si162–Si161": 4.04, "Si162–H163": 3.34, "Si11–H159": 3.1}, "bonded_neighbours_Å": {"Si11": "C23 1.98, Si162 2.34, Si27 2.41, Si12 2.43", "H159": "Si162 1.49", "Si161": "H163 1.48, H171 1.49, H170 1.49, Si166 2.34", "Si162": "H165 1.48, H164 1.49, H159 1.49, Si11 2.34", "H163": "Si161 1.48"}, "loewdin_charges_e": {"Si11": 0.27, "H159": -0.07, "Si161": 0.38, "Si162": 0.37, "H163": -0.09, "mean of all atoms": 0.04}, "gap_eV": {"r²SCAN+rVV10": 1.84, "HSE06-D3(BJ)": 2.31}, "dipole_e_Å": 0.18}, {"state": "the surface after the step", "is": "a minimum", "lengths_Å": {"Si162–Si11": 2.35, "Si162–H159": 1.49, "Si11–H159": 3.13}, "stiff_vibrations_per_cm": [2151, 2194, 2208, 2212], "bonded_neighbours_Å": {"Si11": "C23 1.98, Si162 2.35, Si27 2.41, Si12 2.43", "H159": "Si162 1.49", "Si162": "H165 1.49, H164 1.49, H159 1.49, Si11 2.35"}, "loewdin_charges_e": {"Si11": 0.26, "H159": -0.06, "Si162": 0.38, "mean of all atoms": 0.04}, "gap_eV": {"r²SCAN+rVV10": 1.84, "HSE06-D3(BJ)": 2.31}, "band_edges_from_the_vacuum_eV": {"r²SCAN+rVV10": {"highest_filled": -5.37, "lowest_empty": -3.53}, "HSE06-D3(BJ)": {"highest_filled": -5.62, "lowest_empty": -3.32}}, "dipole_e_Å": 0.2}, {"state": "the leaving gas", "is": "a molecule of Si₂H₆", "lengths_Å": {"H163–Si161": 1.48}, "stiff_vibrations_per_cm": [2209, 2215, 2216, 2217, 2226, 2226], "bonded_neighbours_Å": {"Si161": "H170 1.48, H163 1.48, H171 1.48, Si166 2.33", "H163": "Si161 1.48"}, "loewdin_charges_e": {"Si161": 0.4, "H163": -0.07, "mean of all atoms": 0.05}, "homo_lumo_gap_eV": {"r²SCAN+rVV10": 7.19, "HSE06-D3(BJ)": 7.46}}]}, "structures": {"about": "Positions in Å of the reacting groups and the atoms that hold them, with the vacuum along +z. The slab is periodic in its plane, so two bonded atoms may be printed a cell apart. The minima and saddles are r²SCAN+rVV10's.", "the path's start": "Si11 8.26 7.34 14.61; Si12 10.66 7.61 14.90; C23 7.90 5.77 13.49; Si27 7.76 9.50 13.71; H159 7.60 7.14 15.94; Si161 5.87 12.75 17.71; Si162 5.81 10.40 17.71; H163 5.75 9.87 16.32; H164 7.03 9.85 18.36; H165 4.62 9.91 18.45; Si166 7.80 13.56 18.76; H167 7.69 15.02 19.03; H168 7.99 12.85 20.05; H169 9.00 13.32 17.92; H170 5.79 13.27 16.32; H171 4.68 13.27 18.44", "the saddle": "Si11 8.27 7.32 14.61; Si12 10.67 7.61 14.90; C23 7.90 5.76 13.49; Si27 7.75 9.51 13.74; H159 7.64 7.08 15.94; Si161 5.90 11.13 19.00; Si162 6.15 9.35 17.23; H163 5.62 10.75 17.05; H164 7.49 9.57 17.86; H165 5.28 8.80 18.32; Si166 6.73 10.30 21.02; H167 6.57 11.26 22.14; H168 6.03 9.04 21.35; H169 8.18 10.01 20.84; H170 6.65 12.35 18.60; H171 4.46 11.50 19.13", "the path's end": "Si11 8.27 7.33 14.63; Si12 10.67 7.62 14.88; C23 7.90 5.76 13.49; Si27 7.76 9.50 13.72; H159 7.69 8.47 17.45; Si161 4.96 9.73 18.59; Si162 7.51 7.13 16.83; H163 5.29 9.60 17.15; H164 6.07 6.75 16.90; H165 8.31 6.16 17.62; Si166 4.88 7.65 19.67; H167 4.37 7.86 21.05; H168 3.97 6.71 18.97; H169 6.23 7.03 19.76; H170 5.99 10.59 19.23; H171 3.64 10.39 18.72"}, "notes_on_the_results": {"doubts": ["Si11–H159, Si162–Si161 and Si162–H163 parted between intermediate 1 and the path's end, where no saddle was located, so the saddles given are those of other parts of the step.", "Another proposed path, which might be lower, came to nothing in DFT. The path has a hump, at which no saddle was found."]}, "run_times": ["relaxations with the learned potential PET-MAD and D3(BJ) (160 atoms): 36 s on 8 vCPUs (AMD EPYC).", "search for the step's paths with the learned potential PET-MAD and D3(BJ) (171 atoms): 4,321 s on 16 vCPUs (AMD EPYC).", "r²SCAN+rVV10 relaxation in our DFT code, with the learned potential PET-MAD choosing the steps, 5 runs (160 to 171 atoms): 70 to 164 s each on 16 vCPUs (AMD EPYC).", "r²SCAN+rVV10 single point in our DFT code, with a search for lower electronic states, 9 runs (160 to 171 atoms): 137 to 183 s each on 16 vCPUs (AMD EPYC).", "r²SCAN+rVV10 relaxation of a molecule in our DFT code, with the learned potential PET-MAD choosing the steps, 2 runs (8 to 11 atoms): 22 to 35 s each on 8 vCPUs (AMD EPYC).", "r²SCAN+rVV10 single point of a molecule in our DFT code, with a search for lower electronic states, 2 runs (8 to 11 atoms): 31 to 43 s each on 8 vCPUs (AMD EPYC).", "r²SCAN+rVV10 search for saddles and their ends in our DFT code, with the learned potential PET-MAD choosing the steps (171 atoms): 6,938 s on 16 vCPUs (AMD EPYC).", "rev-vdW-DF2 single point of a molecule in our DFT code, with a search for lower electronic states, 2 runs (8 to 11 atoms): 13 to 14 s each on 8 vCPUs (AMD EPYC).", "RPBE single point of a molecule in our DFT code, with a search for lower electronic states, 2 runs (8 to 11 atoms): 8 s each on 8 vCPUs (AMD EPYC).", "HSE06-D3(BJ) single point of a molecule in our DFT code, with a search for lower electronic states, 2 runs (8 to 11 atoms): 15 to 28 s each on 8 vCPUs (AMD EPYC).", "ωB97M-V single point of a molecule in our DFT code, with a search for lower electronic states, 2 runs (8 to 11 atoms): 113 to 118 s each on 8 vCPUs (AMD EPYC, Intel Xeon).", "rev-vdW-DF2 single point in our DFT code, with a search for lower electronic states (160 atoms): 80 s on 16 vCPUs (AMD EPYC).", "RPBE single point in our DFT code, with a search for lower electronic states (160 atoms): 57 s on 16 vCPUs (AMD EPYC).", "HSE06-D3(BJ) single point in our DFT code, with a search for lower electronic states (160 atoms): 26 s on one H200.", "ωB97M-V single point in our DFT code, with a search for lower electronic states (160 atoms): 73 s on one H200.", "rev-vdW-DF2 single points on 4 structures in our DFT code, with a search for lower electronic states (171 atoms): 430 s on 16 vCPUs (AMD EPYC).", "RPBE single points on 4 structures in our DFT code, with a search for lower electronic states (171 atoms): 364 s on 16 vCPUs (AMD EPYC).", "HSE06-D3(BJ) single points on 4 structures in our DFT code, with a search for lower electronic states (171 atoms): 84 s on one H200.", "ωB97M-V single points on 4 structures in our DFT code, with a search for lower electronic states (171 atoms): 302 s on one H200.", "r²SCAN+rVV10 force constants by finite differences in our DFT code, 5 runs (160 to 171 atoms): 568 to 2,041 s each on 16 vCPUs (AMD EPYC).", "r²SCAN+rVV10 force constants by finite differences in our DFT code, 2 runs (8 to 11 atoms): 116 to 328 s each on 8 vCPUs (AMD EPYC).", "single points of a molecule or a capped cluster in HSE06-D3(BJ), ωB97M-V, r²SCAN+rVV10, in a triple-zeta basis, in our DFT code, 7 runs (8 to 25 atoms): 5 to 27 s each on 8 vCPUs (AMD EPYC).", "CCSD(T) of a molecule or a capped cluster in a triple-zeta basis, with MP2 in a quadruple-zeta one, in our DFT code, 4 runs (8 to 17 atoms): 15 to 89 s each on 8 vCPUs (AMD EPYC).", "CCSD(T) of a molecule or a capped cluster in a triple-zeta basis, with MP2 in a quadruple-zeta one, in our DFT code, 3 runs (25 atoms): 134 to 194 s each on 16 vCPUs (AMD EPYC, Intel Xeon)."]}